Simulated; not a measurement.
{"formula": "SrCa3Si4", "space_group": "Pmm2", "property": "Bader charges", "method": {"name": "r²SCAN, with Bader's analysis of the density", "program": "our DFT code", "known_error": "In our tests on over 100 crystals, our DFT code's and VASP's mean charges of an element differed by 0.01 e in the median, and by about 0.3 e at most, in perchlorates, where our DFT code's match a calculation with all the electrons."}, "notes": ["Sites are numbered by element in the order of the structure's list, and are given only where an element's atoms differ by 0.05 e or more.", "A Bader charge is not an oxidation state: in a salt it's usually smaller, and in an alloy it also counts how the atoms share the space.", "Our own script averages the atoms' charges, and gives any maximum of the density on a bond between two like atoms of a non-metal or metalloid to those atoms.", "Electrons between the atoms, as in an electride, count as an atom's unless the density has a maximum there."], "structure": {"cell": {"a": 3.937, "b": 4.607, "c": 10.913}, "sites": [["Sr", "1a", 0, 0, 0], ["Ca", "1b", 0, 0.5, 0.4987], ["Ca", "1c", 0.5, 0, 0.7174], ["Ca", "1d", 0.5, 0.5, 0.2286], ["Si", "1a", 0, 0, 0.2967], ["Si", "1b", 0, 0.5, 0.7834], ["Si", "1c", 0.5, 0, 0.431], ["Si", "1d", 0.5, 0.5, 0.9166]], "relaxed_in": "r²SCAN", "starting_structure": "a calculated one from the Materials Project"}, "values": {"mean_charges_e": {"Sr": 1.27, "Ca": 1.34, "Si": -1.32}, "charges_of_unlike_sites_e": {"Si1": -1.35, "Si2": -1.3, "Si3": -1.33, "Si4": -1.3}, "mean_basin_volumes_Å3": {"Sr": 20.4, "Ca": 15.4, "Si": 32.9}}, "ground_state": {"method": "r²SCAN", "program": "our DFT code", "energy_above_hull_meV_per_atom": 10, "magnetic_order": "none"}, "run_times": {"this_property": ["Our DFT code, r²SCAN single point with Bader charges (8 atoms, 432 k-points): 24 s on 4 vCPUs (AMD EPYC)."]}}